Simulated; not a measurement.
{"formula": "Sn6Te5S", "space_group": "C2/m", "property": "Bader charges", "method": {"name": "r²SCAN+rVV10, with Bader's analysis of the density", "program": "our DFT code", "known_error": "In our tests on over 100 crystals, our DFT code's and VASP's mean charges of an element differed by 0.01 e in the median, and by about 0.3 e at most, in perchlorates, where our DFT code's match a calculation with all the electrons."}, "notes": ["A Bader charge is not an oxidation state: in a salt it's usually smaller, and in an alloy it also counts how the atoms share the space.", "Our own script averages the atoms' charges, and gives any maximum of the density on a bond between two like atoms of a non-metal or metalloid to those atoms.", "Electrons between the atoms, as in an electride, count as an atom's unless the density has a maximum there.", "The values leave out spin–orbit coupling."], "caution": "The crystal's structure or ground state is in some doubt; see the notes after the results.", "structure": {"cell": {"a": 7.634, "b": 13.263, "c": 7.646, "beta": 109.66}, "sites": [["Sn", "4i", 0.2651, 0, 0.7413], ["Sn", "8j", 0.2385, 0.3415, 0.7405], ["Te", "2a", 0, 0, 0], ["Te", "4g", 0, 0.3251, 0], ["Te", "4h", 0, 0.1648, 0.5], ["S", "2d", 0, 0.5, 0.5]], "relaxed_in": "r²SCAN+rVV10", "starting_structure": "a calculated one from the Alexandria database"}, "values": {"mean_charges_e": {"Sn": 0.75, "Te": -0.69, "S": -1.01}, "mean_basin_volumes_Å3": {"Sn": 25.2, "Te": 37.0, "S": 28.2}}, "ground_state": {"method": "r²SCAN+rVV10", "program": "our DFT code", "energy_above_hull_meV_per_atom": 37, "magnetic_order": "none"}, "notes_on_the_results": {"notes": ["The remaining notes are on the crystal's structure and ground state.", "The ground state's bands, in r²SCAN+rVV10, touch or overlap only slightly, and that functional can close a real gap."]}, "run_times": {"this_property": ["Our DFT code, r²SCAN+rVV10 single point with Bader charges (12 atoms, 294 k-points): 25 s on 16 vCPUs (AMD EPYC)."]}}